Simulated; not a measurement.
{"material": "A free film of monoclinic (P2₁/c) HfO2 with (100) faces, 6 layers of cations thick, in a 1×2 cell, at its crystal's own lattice, bare", "series": ["A free film of monoclinic (P2₁/c) HfO2 with (100) faces, 6 layers of cations thick, at its crystal's own lattice, bare. What changes is the cell, in which a larger one allows more reconstructions.", "A free film of a compound in the phase monoclinic (P2₁/c) with (100) faces, 6 layers of cations thick, in a 1×2 cell, at its crystal's own lattice, bare. What changes is the compound."], "method": "Plane-wave PAW DFT in VASP 6.6.1, with static nuclei and a 600 eV cutoff, on a neutral periodic film of Hf24O48 with 14 Å of vacuum and a dipole correction. It was cut from the crystal's r²SCAN+rVV10 structure (indexed on a cell of 5.087, 5.183 and 5.249 Å at 90.0°, 99.3° and 90.0°), with a face of 5.183 × 10.498 Å at 90.0°. Energies are on a 2×1 k-mesh that is shifted off Γ. Levels are on a 2×1 one with Γ, which can miss a band's edge, and so are HSE06's energies, as differences from r²SCAN+rVV10's. One-shot HSE06 is HSE06's energy and levels on r²SCAN+rVV10's orbitals, without self-consistency. There is no vibrational energy, substrate or electrode. The learned potential PET-MAD, with an electrostatic term of ours, relaxed 556 arrangements of a face on 2 cuts of the crystal, with the inside held, and then 55 whole films. With its steps, r²SCAN+rVV10 relaxed 3 structures, and this is the lowest that keeps the phase. The others ended +0.22 and +0.24 eV from it. No larger cell was searched, and no other phase unless the film fell into it. Every atom was free, with no symmetry. The other functionals' values are single points on that structure and on its crystal's. By our own marks, a film keeps its phase if at most a twentieth of its middle layers' bonds break, as few are new, and as vectors they lie within 0.42 Å of the crystal's on average. A bond that moves by over 1.2 Å counts as broken.", "known_errors": ["r²SCAN+rVV10's bare surface energies, as means over Wulff shapes, against 17 measured on oxides, nearly all by calorimetry on powders: 28% off on average (our mark is 25%), and 7 are too large in size; the changes between them are 79% off (mark 50%), and 37 of 49 go the right way. This missed our marks. The measurements disagree too: monoclinic ZrO2 has 3.45 J/m² by its heat of solution (Radha et al., 2009), and 1.93 by that of adsorbing water (Drazin and Castro, 2015).", "r²SCAN+rVV10's shifts of the outer atoms, against 18 from diffraction on TiO2, Al2O3, MgO and ZnO: 64% off on average (our mark is 40%), and 12 are too large in size; 16 of 18 have the right sign. This missed our marks.", "The crystals' ionisation energies in HSE06, one-shot or self-consistent, against 9 from photoemission on oxides and GaN: 7% off on average (our mark is 10%), and 3 are too large in size; the changes between them are 71% off (mark 50%), and 24 of 27 go the right way. This missed our marks.", "A search with twice the effort, from another seed, found a lower form, by over 0.02 J/m², in 0 of 40 bare films that keep their phase. The largest gain was 0.00 J/m², or 0% of their mean surface energy.", "The records give the forms so found, but a film with no such start may have missed as much.", "In PBEsol, Quantum ESPRESSO's energies for each area differ from VASP's by 1.1% on average, in 82 of our bare films.", "On average over the 348 of our bare HfO2 films that had both, one-shot HSE06 differs from self-consistent HSE06 by 0.3% in the energy for each area, +0.05 eV (+0.6%) in the ionisation energy and +0.13 eV (+2.5%) in the gap.", "Another code, our DFT code, with its own PAW files, puts the polar, antipolar and tetragonal crystals' r²SCAN+rVV10 energies over the monoclinic's within 2.1 meV per cation of VASP's, and within 3.5%."], "thickness_at_the_crystal's_density_nm": 1.51, "r²SCAN+rVV10_phase": "Of the 80 bonds that its middle has as cut, it has broken 0, and it has made 0 new. As vectors they lie 0.02 Å from the crystal's. The coordination there is 6.8. So it keeps its phase.", "energies": {"about": "The film's energy over that of its crystal, for the area of its two faces, so it's their mean.", "surface_energy_J_per_m2": {"r²SCAN+rVV10": 2.202, "r²SCAN": 1.965, "PBEsol": 1.815, "LDA": 2.034, "one-shot HSE06": 1.826, "HSE06": 1.822, "spread_as_percent_of_the_main_value": 18}, "the_compound's_usual_phase": "monoclinic (P2₁/c)", "the_film's_energy_over_that_phase's_crystal_meV_per_cation": {"r²SCAN+rVV10": 623.0, "r²SCAN": 556.1, "PBEsol": 513.6, "LDA": 575.7, "one-shot HSE06": 516.7, "HSE06": 515.5}}, "r²SCAN+rVV10_stress": {"about": "The film's stress beyond its crystal's, as the mean of its two faces. It's positive where a face would shrink, and x is along the cell's first axis.", "surface_stress_N_per_m": {"xx": 0.77, "yy": -0.31, "xy": 0.01}}, "levels_eV": {"the_top's_vacuum_over_the_bottom's": {"r²SCAN+rVV10": 0.0, "r²SCAN": 0.0, "PBEsol": 0.0, "LDA": 0.0, "HSE06": 0.0}, "about_the_edges": "Against the vacuum beside each face. The film's own edges are its last filled and first empty levels, wherever in the film they lie. The crystal's edges are those of the bulk, placed by the mean potential at the middle layers' cations, so they leave out surface states and confinement.", "the_film's_own_edges": {"r²SCAN+rVV10": {"top": {"ionisation_energy": 7.56, "electron_affinity": 3.37}, "bottom": {"ionisation_energy": 7.56, "electron_affinity": 3.37}, "gap": 4.19}, "one-shot HSE06": {"top": {"ionisation_energy": 8.3, "electron_affinity": 2.92}, "bottom": {"ionisation_energy": 8.3, "electron_affinity": 2.92}, "gap": 5.38}, "HSE06": {"top": {"ionisation_energy": 8.28, "electron_affinity": 3.02}, "bottom": {"ionisation_energy": 8.28, "electron_affinity": 3.02}, "gap": 5.25}}, "the_crystal's_edges": {"r²SCAN+rVV10": {"top": {"ionisation_energy": 7.93, "electron_affinity": 3.38}, "bottom": {"ionisation_energy": 7.93, "electron_affinity": 3.38}, "gap": 4.55}, "one-shot HSE06": {"top": {"ionisation_energy": 8.67, "electron_affinity": 2.91}, "bottom": {"ionisation_energy": 8.67, "electron_affinity": 2.91}, "gap": 5.76}, "HSE06": {"top": {"ionisation_energy": 8.67, "electron_affinity": 3.02}, "bottom": {"ionisation_energy": 8.67, "electron_affinity": 3.02}, "gap": 5.66}}}, "r²SCAN+rVV10_structure": {"about": "Coordinations are Hoppe's effective ones, with their weighted bond lengths. An anion's charge is Bader's, with its hydrogens'. A face's anions are those down to 1.2 Å under its outer layer of cations.", "space_group_within_0.05_A": "P2_1/c", "its_cut_leaves_two_like_faces": true, "the_crystal": {"coordination": 6.8, "bond_A": 2.125, "bader_charge_e": 2.65, "anions": ["8 O on 3 cations at 2.08 Å, -1.30 e", "8 O on 4 cations at 2.19 Å, -1.35 e"]}, "layers_of_cations_from_the_top": {"coordination": [5.3, 6.7, 6.8, 6.8, 6.7, 5.3], "bond_A": [2.074, 2.121, 2.126, 2.126, 2.121, 2.074], "bader_charge_e": [2.57, 2.64, 2.65, 2.65, 2.64, 2.57]}, "spacings_between_them_A": [2.189, 2.786, 2.233, 2.786, 2.189], "their_changes_from_the_crystal's_percent": [-2.2, 0.2, -0.2, 0.2, -2.2], "each_face's_anions_and_any_foreign_ones_inside": {"top": ["4 O on 2 cations at 1.97 Å, -1.22 e", "4 O on 4 cations at 2.23 Å, -1.38 e"], "bottom": ["4 O on 2 cations at 1.97 Å, -1.22 e", "4 O on 4 cations at 2.23 Å, -1.38 e"]}, "cell_A": [[5.183, 0.0, 0.0], [0.0, 10.498, 0.0], [0.0, 0.0, 28.2]], "fractional_positions": {"O": "0.8229 0.5229 0.7521; 0.8229 0.0229 0.7521; 0.6731 0.7729 0.7521; 0.6730 0.2729 0.7521; 0.2344 0.2455 0.6894; 0.2344 0.7455 0.6894; 0.2616 0.9955 0.6894; 0.2616 0.4955 0.6894; 0.7418 0.9812 0.6652; 0.7418 0.4812 0.6652; 0.7543 0.7312 0.6652; 0.7543 0.2312 0.6652; 0.1562 0.9415 0.6023; 0.1562 0.4415 0.6023; 0.3400 0.6915 0.6023; 0.3400 0.1915 0.6023; 0.6537 0.8661 0.5756; 0.6537 0.3661 0.5756; 0.8426 0.6161 0.5756; 0.8426 0.1161 0.5756; 0.2390 0.8232 0.5097; 0.2390 0.3232 0.5097; 0.2572 0.5732 0.5097; 0.2572 0.0732 0.5097; 0.7390 0.0625 0.4903; 0.7390 0.5625 0.4903; 0.7571 0.8125 0.4903; 0.7571 0.3125 0.4903; 0.1538 0.0197 0.4244; 0.1538 0.5197 0.4244; 0.3424 0.7697 0.4244; 0.3424 0.2697 0.4244; 0.6564 0.4442 0.3978; 0.6564 0.9442 0.3978; 0.8401 0.6943 0.3977; 0.8401 0.1943 0.3977; 0.2419 0.4046 0.3348; 0.2419 0.9046 0.3348; 0.2544 0.6546 0.3348; 0.2544 0.1546 0.3348; 0.7347 0.6402 0.3106; 0.7617 0.8902 0.3106; 0.7347 0.1402 0.3106; 0.7617 0.3902 0.3106; 0.3230 0.8629 0.2479; 0.3230 0.3629 0.2479; 0.1735 0.6129 0.2479; 0.1735 0.1129 0.2479", "Hf": "0.9286 0.8697 0.7160; 0.9286 0.3697 0.7160; 0.5674 0.1197 0.7160; 0.5674 0.6197 0.7160; 0.4485 0.8604 0.6384; 0.4485 0.3604 0.6384; 0.0476 0.1104 0.6384; 0.0476 0.6104 0.6384; 0.5425 0.6965 0.5396; 0.5425 0.1965 0.5396; 0.9536 0.9465 0.5396; 0.9537 0.4465 0.5396; 0.0425 0.6893 0.4604; 0.0425 0.1893 0.4604; 0.4537 0.9393 0.4604; 0.4537 0.4393 0.4604; 0.5477 0.7754 0.3616; 0.5477 0.2754 0.3616; 0.9487 0.0254 0.3616; 0.9487 0.5254 0.3616; 0.4288 0.0161 0.2840; 0.4288 0.5161 0.2840; 0.0676 0.7660 0.2840; 0.0676 0.2660 0.2840"}}, "run_times": ["a crystal's r²SCAN+rVV10 relaxation in VASP, with steps from PET-MAD (12 atoms): 473 s on 16 vCPUs (AMD EPYC).", "a search of the faces with the learned potential PET-MAD, 6 runs (36 to 72 atoms): 113 to 431 s each on 16 vCPUs (AMD EPYC, Intel Xeon).", "a film's r²SCAN+rVV10 relaxation in VASP, with steps from PET-MAD, 6 runs (36 to 72 atoms): 467 to 1,085 s each on 16 vCPUs (AMD EPYC, Intel Xeon).", "relaxations with the learned potential PET-MAD, 3 runs (36 to 72 atoms): 22 to 24 s each on 8 vCPUs (AMD EPYC, Intel Xeon).", "a film's single points in VASP, in r²SCAN+rVV10, r²SCAN, PBEsol and the LDA, with Bader's charges by critic2 (72 atoms): 1,509 s on 16 vCPUs (AMD EPYC).", "a film's one-shot HSE06 single point in VASP, after one in r²SCAN+rVV10 (72 atoms): 1,006 s on 16 vCPUs (AMD EPYC).", "a film's HSE06 single point in VASP, after one in r²SCAN+rVV10 (72 atoms): 3,308 s on 32 vCPUs (AMD EPYC).", "a crystal's single points in VASP, in r²SCAN+rVV10, r²SCAN, PBEsol and the LDA, with Bader's charges by critic2 (24 atoms): 431 s on 8 vCPUs (AMD EPYC).", "a crystal's one-shot HSE06 single point in VASP, after one in r²SCAN+rVV10 (24 atoms): 131 s on 16 vCPUs (Intel Xeon).", "a crystal's HSE06 single point in VASP, after one in r²SCAN+rVV10, 2 runs (12 to 24 atoms): 583 to 693 s each on 32 vCPUs (AMD EPYC).", "a crystal's single points in VASP, in r²SCAN+rVV10, r²SCAN, PBEsol and the LDA, with Bader's charges by critic2 (12 atoms): 176 s on 16 vCPUs (AMD EPYC).", "a crystal's one-shot HSE06 single point in VASP, after one in r²SCAN+rVV10 (12 atoms): 135 s on 8 vCPUs (AMD EPYC)."]}